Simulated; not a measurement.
{"formula": "WMoO6", "space_group": "Amm2", "property": "point defect", "of": {"defect": "Cl on O's site", "site": ["O", "4e", 0.5, 0.2443, 0.3425]}, "method": {"name": "DD-RSH-CAM supercell at one k-point, with the atoms held where r²SCAN left them after a search in PBEsol, and corrected for its size", "program": "VASP 6.6.1, with our DFT code for the band gap and the permittivities, and pydefect 0.10.1 for the correction", "known_error": "Seventeen donors' levels were 0.19 eV from measured ones on average, but the six deeper than 0.1 eV were 0.4 off and the worst 1.7."}, "notes": ["Charges from +1 to −1 were calculated, in a supercell of 64 atoms whose images lie 10.7 Å apart. There, at one mean-value k-point, away from Γ, VASP relaxed nine defect structures with PBEsol, and then, with r²SCAN, the best at each charge that the defect held. A relaxation stops, often at its first step in the second functional, once it is predicted to gain under 4 meV more in the first or 8 meV in the second, and that gain is counted. One that runs out of steps may have up to 50 meV left. The size correction (after Kumagai and Oba) uses a static permittivity of 9 to 176 by axis. Of three sites it is on the one that is lowest at a charge of +1, by 0.12 and 0.69 eV in PBEsol. Its other charges were started only there, and on another site its levels may differ.", "Only the nearest neighbours are listed, so longer bonds may be left out.", "The remaining notes are on the crystal's structure and ground state.", "The gap in r²SCAN is typically 20 to 30% too narrow, by our tests."], "caution": "Some of these results are doubtful; see the notes after them.", "structure": {"cell": {"a": 7.364, "b": 5.512, "c": 5.559}, "sites": [["W", "2a", 0, 0, 0], ["Mo", "2b", 0.5, 0, 0.1482], ["O", "4c", 0.2509, 0, 0.0693], ["O", "4d", 0, 0.2455, 0.7965], ["O", "4e", 0.5, 0.2443, 0.3425]], "relaxed_in": "r²SCAN", "starting_structure": "a calculated one from the Materials Project"}, "values": {"host_band_gap_eV": 3.64, "stable_charges": [1, 0], "further_charges_may_be_stable": true, "transition_levels": [{"charges": "+1/0", "above_valence_band_eV": 2.82, "below_conduction_band_eV": 0.82}]}, "ground_state": {"method": "r²SCAN", "program": "our DFT code", "energy_above_hull_meV_per_atom": 7, "magnetic_order": "none"}, "notes_on_the_results": {"notes": ["VASP then ran DD-RSH-CAM on three of the defect's structures and on the perfect cell, with the atoms held. Those are the states that were stable in r²SCAN or might become so, and the hybrid hasn't tested any other charge. The valence-band top is the perfect cell's highest level, moved by r²SCAN's step from its k-point to the true top, and the gap of 3.6 eV is DD-RSH-CAM's by our DFT code. These values leave out spin–orbit coupling, which narrows the ground state's gap by 0.07 eV. DD-RSH-CAM's share of exact exchange falls from 100% at short range to 20% at long range, which is the inverse of the crystal's electronic permittivity, and is half way between at 0.4 Å. Where a band edge is made of d levels whose shell isn't full, DD-RSH-CAM's gap can be far too wide: by 1 to 3 eV in the monoxides from MnO to NiO (Liu et al., 2020, J. Phys.: Condens. Matter 32, 015502). In our tests it is 0.7 eV too wide in TiO₂, whose shell is empty, and in LiCoO₂, whose cobalt has no moment, it is 6.5 eV where HSE06 gives 4.2.", "As the Fermi level rises through the gap, the defect's charge goes from +1 to 0. (+1/0) lies 2.82 eV above the valence-band top and 0.82 eV below the conduction-band bottom. No negative state was found to be stable in the gap (but no starting structure put a second electron into the first one's distortion).", "Counting from the valence-band top, the study from r²SCAN's energies, in HSE06's gap of 2.7 eV, has (+1/0) at 2.28 eV. That puts (+1/0) 0.45 eV below HSE06's conduction-band bottom. That study's energy at a charge of 0 isn't plain r²SCAN's, whose self-interaction tends to spread a carrier. The trapped electron's energy is taken from its orbital, as calculated in the same structure without that carrier. Not all of that study's levels are settled.", "At a charge of +1, it has 2 Mo at 2.47 Å and 7 O at 2.74 to 2.94 Å, where O had 2 Mo at 1.73 to 2.21 Å and 6 O at 2.63 to 2.82 Å, and lies 0.8 Å off the site. At a charge of 0, with one unpaired electron and 40% of the atoms' spin on one Mo, it has 2 Mo at 2.43 to 2.50 Å and 7 O at 2.73 to 2.95 Å, where O had 2 Mo at 1.73 to 2.21 Å and 6 O at 2.63 to 2.82 Å, and lies 0.8 Å off the site.", "At a charge of 0, DD-RSH-CAM leaves a force of 2.9 eV/Å, net of any in the perfect cell, on an atom, so that state might gain up to some tenths of an eV by relaxing. With self-interaction taken out, the study in r²SCAN traps an electron 0.45 eV from the conduction-band bottom, at a charge of 0. Methods can differ by half an eV or more on such a carrier, even on one structure.", "At a charge of −1 the extra electrons spread widely from each of the search's usual starting structures that settled in PBEsol, whose conduction band lies too low. So three distorted starting structures were relaxed again at a k-point where that band lies 0.63 eV higher. None gave a settled structure with those electrons localised in the gap. A DX centre isn't ruled out.", "Another form of this crystal is 4 meV per atom lower, so this one may be unstable to a distortion that this supercell can't hold."]}, "run_times": {"this_property": ["Our DFT code, r²SCAN DFPT permittivity and Born charges with their ground state (8 atoms, 128 k-points, further k-points of its own for the field's response): 12 s on 16 vCPUs (AMD EPYC).", "Our DFT code, RPA@r²SCAN dielectric matrix at one q-point with its ground state (8 atoms, 4 k-points, 1,013 empty bands, 150 eV screening cutoff): 10 s on 16 vCPUs (AMD EPYC).", "Our DFT code, DD-RSH-CAM single point (8 atoms, 72 k-points): 21 s on 16 vCPUs (AMD EPYC).", "Our DFT code, DD-RSH-CAM's screened stand-in single point with band energies (8 atoms, 72 k-points, bands at 2 k-points): 33 s on 16 vCPUs (AMD EPYC).", "Our DFT code, r²SCAN single point (8 atoms, 72 k-points): 5 s on 4 vCPUs (AMD EPYC).", "Our DFT code, HSE06 single point with band energies (8 atoms, 72 k-points, bands at 2 k-points): 24 s on 16 vCPUs (AMD EPYC).", "Our DFT code, r²SCAN single point with band energies (8 atoms, 200 k-points, bands at 4 k-points): 11 s on 4 vCPUs (AMD EPYC).", "Our DFT code, r²SCAN DFPT Γ-point phonons, permittivity and Born charges with their ground state (8 atoms, 128 k-points, further k-points of its own for the field's response): 18 s on 16 vCPUs (AMD EPYC).", "Our DFT code, r²SCAN DFPT Γ-point phonons with their ground state (8 atoms, 512 k-points): 22 s on 16 vCPUs (AMD EPYC).", "pydefect, finite-size charge corrections, 12 runs: 2 to 4 s each on 4 vCPUs (AMD EPYC), summing to 36 s.", "Its runs, timed or not, include those on the perfect crystal, and the semilocal search for the defect's structures."]}}